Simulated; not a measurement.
{"formula": "CaYAuTe3", "space_group": "Pnma", "property": "Mössbauer parameters", "of": {"nucleus": "197Au"}, "method": {"name": "r²SCAN+rVV10", "program": "dft", "known_error": "Those of linear gold(I) were 11 to 38% too small, and those of square-planar gold(III) up to 1.9 mm/s off, most of all where the measured one is near zero."}, "notes": ["Spin–orbit coupling is left out, which can move the gradients at and beside Au and Te. In our tests it moved some heavy elements' by next to nothing, and Bi's in Bi₂Se₃ by over half.", "The remaining notes are on the crystal's structure and ground state.", "Without spin–orbit coupling, a narrow gap in r²SCAN+rVV10 of a compound of Sb, Te, Hg or Tl can be too wide as well as too narrow.", "With spin–orbit coupling a gap in r²SCAN+rVV10 is usually too narrow, so it needn't be nearer the real one than the gap without."], "caution": "The crystal's structure or ground state is in some doubt; see the notes after the results.", "structure": {"cell": {"a": 14.134, "b": 4.25, "c": 11.637}, "sites": [["Ca", "4c", 0.2117, 0.25, 0.0571], ["Y", "4c", 0.0056, 0.25, 0.3249], ["Au", "4c", 0.496, 0.25, 0.5882], ["Te", "4c", 0.1169, 0.25, 0.5566], ["Te", "4c", 0.3514, 0.25, 0.7491], ["Te", "4c", 0.3719, 0.25, 0.3781]], "relaxed_in": "r²SCAN+rVV10", "starting_structure": "a calculated one from the Open Quantum Materials Database"}, "values": {"sites": {"Au": {"isomer_shift_mm_per_s": null, "quadrupole_splitting_mm_per_s": 0.74, "Vzz_1e21_V_per_m2": 6.68, "asymmetry": 0.54, "Vzz_axis": "towards a neighbouring Te"}}}, "ground_state": {"method": "r²SCAN+rVV10", "program": "dft", "energy_above_hull_meV_per_atom": 28, "magnetic_order": "none"}, "notes_on_the_results": {"notes": ["The parameters are for atoms at rest. Velocities are for the γ ray of 77.3 keV. The splitting has the sign of eQVzz, for the ground level's tabulated quadrupole moment Q of +547 mb (Stone, IAEA, INDC(NDS)-0833, 2021).", "At Au the isomer shift comes out as −0.80 mm/s.", "By Löwdin's projections in the DFT code, Au's d orbitals hold 9.76 electrons, and dxy + dx²−y² − (dxz + dyz)/2 − dz² is 0.00, with z along the axis of Vzz. These counts move charge from anions to cations, so they compare only between sites with like neighbours, and to about 0.03 electron. A positive imbalance makes Vzz more positive, but uneven p orbitals, which aren't counted, often outweigh it.", "The isomer shift is against a source in Pt, from the density at the nucleus by a straight line that is fitted to the measured shifts of 12 sites. It misses those by nearly a fifth of their range, so the shift isn't given as a value.", "The remaining notes are on the crystal's structure and ground state.", "The ground state's band edges weren't searched for again with spin–orbit coupling, so its gap with that may be too wide."]}, "run_times": {"this_property": ["r²SCAN+rVV10 single point with electric field gradients (24 atoms, 56 k-points): 1.7 min on 4 vCPUs (Intel Xeon).", "r²SCAN+rVV10 single point (24 atoms, 56 k-points): 23 s on 16 vCPUs (AMD EPYC).", "Together these used 13 vCPU-minutes."]}}